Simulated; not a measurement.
{"material": "amorphous Si₇₆La₂₄ oxide", "nominal_atomic_percent": {"La": 8.33, "O": 65.28, "Si": 26.39}, "how_its_cells_were_made": "The learned potential PET-MAD-S 1.6 cooled 6 melts of about 98 atoms (starting temperature 3300 to 4400 K) at 73 to 96 K/ps, with its pressure corrected to DFT's, to 45% of their starting temperature, and then to 300 K in a few ps. VASP, in r²SCAN+rVV10 without spin, then relaxed each glass's atoms and volume at 0 K. Springs kept the hot anions from pairing. So fast a quench leaves more disorder than a real glass has, and the composition may really crystallise or unmix.", "cell": "Number 3 of 6. One cell's values scatter about the glass's.", "atoms_in_the_cell": {"La": 8, "O": 64, "Si": 26}, "structure": {"method": "A learned potential's quench, last relaxed in r²SCAN+rVV10 by our DFT code.", "cubic_cell_side_angstrom": 11.177, "positions_angstrom": {"La": [[3.84, 3.81, 9.34], [3.16, 1.93, 4.53], [0.77, 0.01, 2.52], [0.31, 3.3, 7.88], [7.96, 2.43, 9.77], [6.43, 3.67, 6.12], [1.61, 8.27, 0.43], [6.92, 7.56, 5.16]], "O": [[0.93, 5.29, 3.48], [10.29, 6.58, 10.01], [5.06, 5.81, 9.05], [3.27, 1.12, 8.19], [4.55, 3.54, 3.68], [4.17, 4.41, 0.34], [2.04, 4.85, 7.98], [5.24, 10.66, 8.02], [1.77, 10.9, 4.67], [9.62, 0.36, 9.83], [7.52, 10.3, 9.08], [0.4, 8.64, 2.52], [5.65, 2.16, 8.66], [3.2, 0.71, 10.77], [4.43, 6.02, 2.48], [8.16, 1.97, 7.45], [0.56, 3.78, 1.28], [0.19, 10.09, 0.13], [7.36, 9.77, 1.17], [10.15, 3.17, 10.26], [0.22, 1.4, 0.44], [10.18, 1.93, 5.77], [6.04, 5.48, 4.55], [9.18, 8.01, 0.65], [7.35, 1.18, 0.33], [2.09, 8.27, 5.01], [7.36, 2.68, 4.36], [1.9, 3.41, 5.89], [2.18, 5.93, 1.26], [0.96, 0.54, 9.25], [3.94, 7.08, 11.14], [0.72, 2.07, 3.69], [8.57, 5.43, 0.66], [7.33, 7.24, 2.29], [2.93, 1.09, 2.24], [9.54, 10.93, 7.31], [10.95, 6.27, 1.3], [6.88, 8.64, 7.16], [10.81, 5.23, 5.98], [6.94, 0.45, 2.89], [9.43, 1.43, 3.29], [8.09, 5.72, 6.19], [2.69, 9.78, 9.25], [4.26, 4.05, 6.89], [6.42, 6.56, 11.17], [10.86, 9.25, 4.93], [3.17, 7.93, 7.37], [9.51, 4.47, 8.06], [2.92, 5.94, 5.62], [6.53, 4.69, 2.08], [1.0, 7.89, 8.94], [9.86, 9.05, 9.12], [2.75, 9.93, 1.32], [9.96, 3.97, 3.94], [5.59, 8.48, 9.52], [1.54, 3.17, 10.03], [10.08, 6.79, 4.02], [9.0, 8.98, 3.15], [4.73, 7.93, 5.2], [4.97, 1.43, 6.15], [8.11, 0.33, 5.23], [5.14, 11.09, 1.11], [1.24, 9.72, 7.03], [9.99, 7.09, 7.45]], "Si": [[6.72, 0.1, 1.32], [1.24, 9.58, 5.39], [0.87, 5.22, 1.88], [2.07, 8.82, 8.08], [9.48, 5.61, 6.95], [3.56, 0.14, 1.1], [9.08, 10.39, 8.76], [7.13, 5.93, 1.28], [10.46, 8.35, 3.63], [8.95, 1.0, 6.44], [10.56, 7.65, 8.82], [10.74, 5.33, 4.37], [2.79, 4.62, 6.54], [10.42, 2.41, 4.17], [5.27, 6.99, 10.08], [2.58, 0.25, 9.36], [4.91, 1.05, 7.7], [3.32, 7.5, 5.76], [9.7, 6.52, 0.32], [0.35, 2.97, 11.07], [7.87, 1.26, 3.89], [11.11, 0.24, 10.5], [5.34, 4.86, 3.25], [8.18, 8.57, 1.8], [6.27, 9.45, 8.38], [3.79, 5.77, 1.01]]}}, "density": {"method": "The volume that VASP's r²SCAN+rVV10 gave after the learned potential's quench.", "known_error": "It was 4% from the measured density (root mean square) in 45 oxide glasses and dense films.", "g_per_cm3": 3.41}, "thermal_conductivity": {"method": "Calculated by the harmonic theory of Allen and Feldman, in r²SCAN+rVV10 without spin, by our plane-wave PAW DFT code. That relaxed the cell's atoms again at its volume, to 0.003 eV/Å, and found its force constants by perturbation theory, at 500 eV and Γ. They were interpolated to 4×4×4 wavevectors, with the long-ranged forces of the Born charges. A mode's diffusivity sums its couplings to the others by the heat flux, and we gave that sum's delta function a Gaussian's standard deviation of 1.4 meV, which is four spacings of the lower half of the modes. The modes have Bose–Einstein statistics, and the structure is frozen at every temperature. Anharmonicity, the long free paths of sound waves, any electrons' heat and a film's interfaces are left out.", "known_error": "It usually reads low, and it failed its check on films. For about 55 bulk oxide glasses at room temperature, it gave a median 0.8 of the measured value, and 0.65 to 1.1 for eight in ten. About a quarter of those were measured as diffusivities, which we multiplied by our own heat capacities. For 19 oxide and nitride films the median was 0.8 too, but that range was 0.5 to 1.6, and it predicted the changes between one laboratory's films no better than assuming none. In–Zn and In–Ga–Zn oxides read 0.45 to 0.75, and no oxide of Hf or Zr could be checked. Other temperatures are nearly unchecked, and the cold values can be much lower still, as Si₃N₄'s was at 100 K.", "at_300_k_w_per_m_k": 0.727, "along_x_y_and_z_at_300_k_w_per_m_k": [0.796, 0.687, 0.697], "by_temperature_w_per_m_k": {"100 K": 0.387, "150 K": 0.519, "200 K": 0.61, "250 K": 0.676, "300 K": 0.727, "400 K": 0.797, "500 K": 0.841, "600 K": 0.871}}, "dielectric_response": {"method": "Perturbation theory in r²SCAN+rVV10 by our DFT code, on a shifted 2×2×2 mesh, with the ions' part from the harmonic modes at Γ. One soft mode can dominate that part in a cell.", "known_error": "These weren't themselves checked against measurements. In 356 oxide cells both constants were a median 2% above those of a method in VASP, whose static constant erred by about 25% against measured oxides. That one was 1.6 to 1.8 times too high for five of nine films with much La or Zr, and only 0.4 to 0.6 of the four highest measured constants, those of Nb₂O₅, SrTa₂O₆, LaLuO₃ and a bismuth borate.", "electronic_dielectric_constant": 2.68, "static_dielectric_constant": 7.62, "mean_born_charges_e": {"La": 3.87, "O": -1.81, "Si": 3.26}}, "run_times": ["r²SCAN+rVV10 relaxation, perturbation theory with a field and Allen–Feldman sums in our DFT code (98 atoms): 490 s on 16 vCPUs (AMD EPYC)."]}